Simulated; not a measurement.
{"formula": "Y5ZrP6", "space_group": "C2/m", "property": "Bader charges", "method": {"name": "r²SCAN, with Bader's analysis of the density", "program": "our DFT code", "known_error": "In our tests on over 100 crystals, our DFT code's and VASP's mean charges of an element differed by 0.01 e in the median, and by about 0.3 e at most, in perchlorates, where our DFT code's match a calculation with all the electrons."}, "notes": ["A Bader charge is not an oxidation state: in a salt it's usually smaller, and in an alloy it also counts how the atoms share the space.", "Our own script averages the atoms' charges, and gives any maximum of the density on a bond between two like atoms of a non-metal or metalloid to those atoms.", "Electrons between the atoms, as in an electride, count as an atom's unless the density has a maximum there."], "values": {"mean_charges_e": {"Y": 1.83, "Zr": 1.9, "P": -1.84}, "mean_basin_volumes_Å3": {"Y": 14.8, "Zr": 14.2, "P": 29.3}}, "structure": {"cell": {"a": 6.866, "b": 11.884, "c": 6.865, "beta": 109.51}, "sites": [["Y", "2a", 0, 0, 0], ["Y", "4g", 0, 0.3315, 0], ["Y", "4h", 0, 0.1661, 0.5], ["Zr", "2d", 0, 0.5, 0.5], ["P", "4i", 0.2585, 0, 0.7445], ["P", "8j", 0.2428, 0.3382, 0.7435]], "relaxed_in": "r²SCAN", "starting_structure": "a calculated one from the Alexandria database"}, "ground_state": {"method": "r²SCAN", "program": "our DFT code", "energy_above_hull_meV_per_atom": 4, "magnetic_order": "none"}, "run_times": {"this_property": ["Our DFT code, r²SCAN single point with Bader charges (12 atoms, 7×7×7 k-mesh): 14 s on 16 vCPUs (AMD EPYC)."]}}